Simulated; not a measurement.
{"material": "amorphous SiO₂/largely crystalline HfO₂ with an oxide layer of C, at 10.9×10¹⁴ cations/cm²", "family": "thinner and thicker dipole layers between amorphous silica and largely crystalline hafnia", "design": {"dopant": "C", "codopant": null, "share": 50, "cations": 12}, "added_cations_1e14_per_cm2": {"C": 10.88}, "method": "Learned potentials made this structure. NEP89 quenched the two films, and PET-MAD relaxed them, and then, with every mass set to 25 u, melted the middle of the stack at 5000 K, held it at 3200 K for 4.5 ps, cooled it to 1400 K in 9 ps and then to 100 K, and relaxed it. r²SCAN at 500 eV (PAW, Γ point, dipole correction) then relaxed it for up to 12 steps, towards 0.12 eV/Å. Atoms tagged 0 stayed where the potentials put them, and those tagged 2 moved as one body. The undoped stacks' and crystalline oxides' values were calculated beforehand in the DFT code, with the same PAW files. A threshold shift is the vacuum step of a blank, which is the same stack with a layer of HfO₂, less this stack's. In trials with C alone, at eight cations a cell, no chain of bonds joined the silica to the hafnia in 12 of 16 cells. The shift of such a cell is that of two separate faces with the oxide between them, and not of a bonded gate stack. About half of the carbon was free CO₂. The blank's layer has as many cations as this one. What HSE06 adds to the blank is taken from a blank with eight. No cell was tested for whether bonds still join the silica to the hafnia.", "check_against_measurements": "At this dose the method failed its check. With La, Al and Y, mean shifts from the blank were 0.37 V off, where predicting no shift gives 0.29, though the three came out in the measured order. From the stack with no layer, which wasn't the check's zero, they were 0.20 V off. The measured values were interpolated or scaled from other doses, and the other elements and quantities are unchecked at this one. No measured shift was compared for C.", "limits": "There is no silicon channel, gate metal or fixed charge, and the layer was put at the interface by hand. The potentials have no explicit long-range electrostatics. PET-MAD's energies favour large dipoles more than r²SCAN's do, so it probably exaggerates differences between layers. The slab's free faces can set its gap. The melt's height is fixed by an assumed volume for each oxide, which the added thickness mostly repeats.", "note": "This is one small glass. Its step scatters from glass to glass by 0.6 to 1.2 V, depending on the layer, so only the mean of many is a prediction. A state's shares are as the DFT code divides it among the atoms, and another division would give other shares.", "zero_of_the_shifts": "The blank only adds HfO₂ to HfO₂, which should shift nothing, yet its vacuum step lies 0.41 ± 0.05 V from that of the stack with no layer, for an unknown cause. So the zero of these shifts is unsure by about that much, and those from the blank were mostly more negative than the measured ones.", "r2SCAN": {"vacuum_step_hafnia_less_silica_eV": 0.917, "slab_gap_eV": 2.991, "highest_filled_state_shares": {"O": 0.95, "Si": 0.0, "Hf": 0.05, "C": 0.0}, "lowest_empty_state_shares": {"O": 0.66, "Si": 0.32, "Hf": 0.0, "C": 0.02}, "threshold_shift_V": -2.711, "largest_force_left_eV_per_angstrom": 0.499, "dopants": {"C": {"effective_coordination_number": 1.92, "oxygen_bond_angstrom": 1.158, "share_of_its_oxygens_on_Si": 0.0, "share_of_its_oxygens_on_Hf": 0.17}}, "Si_O_Si_bridges": 47, "oxygens_on_one_Si": 1, "O_O_bonds": 1}, "structure_from_the_learned_potentials": {"cell_angstrom": [10.5, 10.5, 33.0], "elements": "O O O O O O O O O O Si O O Si O Si O Si Si Si O O Si O Si Si O O O O O O O O O Si Si Si Si O O O O Si Si Si Si O O O O O O Si O Si Si Si O Si Si O O O Si O O O O O O O O O Hf O O Hf O O O O Hf Hf O Hf Hf O O O O O O O Hf Hf Hf O O O Hf O O O O Hf O O O O O Hf Hf O O O O Hf O O O Hf Hf O O Hf Hf O O O Hf O Hf O O Hf Hf O Hf O Hf O O O C O O O C O O C O O O O C O O C O O C C C O O O O O O O C C O O C O O C", "tags": "111111010110011001101100110001111110100000001100101011010100010101000000212212122222111121121111122112211112221212222211212122112222211111212211111111111111111111111111111111111111", "positions_angstrom": [[1.973, 4.776, 11.975], [10.034, 1.385, 19.857], [10.14, 10.345, 11.295], [1.748, 0.422, 9.776], [10.028, 4.292, 11.217], [0.521, 3.267, 13.641], [4.453, 9.65, 7.118], [0.732, 0.464, 13.68], [8.537, 1.467, 6.669], [9.188, 6.698, 11.284], [3.44, 4.368, 11.455], [7.376, 3.233, 5.356], [0.946, 4.693, 7.358], [4.378, 2.451, 13.133], [5.566, 10.427, 10.8], [6.876, 3.673, 9.279], [5.668, 2.308, 6.881], [6.061, 9.105, 11.572], [2.062, 1.929, 10.351], [7.638, 4.477, 6.397], [7.583, 4.683, 10.325], [6.942, 2.117, 9.807], [7.037, 1.801, 6.141], [3.736, 7.984, 9.177], [1.329, 1.906, 13.251], [0.164, 10.358, 9.787], [4.227, 7.091, 6.77], [0.634, 2.072, 6.949], [2.06, 8.692, 7.251], [0.161, 8.379, 12.872], [5.621, 1.608, 13.289], [3.972, 5.582, 10.532], [7.685, 8.972, 11.489], [1.157, 1.973, 11.659], [10.462, 5.788, 13.372], [10.15, 5.696, 7.382], [9.672, 7.075, 12.795], [1.544, 3.213, 7.687], [5.978, 0.838, 9.528], [6.539, 0.26, 5.764], [0.088, 8.867, 9.083], [5.784, 6.479, 8.746], [7.687, 3.846, 7.895], [4.573, 2.698, 8.007], [7.728, 8.943, 13.157], [4.706, 6.897, 9.9], [0.469, 8.68, 7.501], [9.09, 5.178, 6.256], [5.341, 7.743, 11.107], [5.279, 3.87, 8.922], [1.316, 2.514, 18.897], [10.352, 9.984, 6.726], [2.903, 2.012, 13.653], [10.24, 9.958, 12.862], [9.738, 0.863, 8.856], [0.47, 4.488, 12.54], [5.798, 6.813, 7.139], [9.085, 5.351, 10.399], [4.536, 1.378, 8.963], [9.944, 0.983, 7.256], [3.575, 8.362, 7.588], [6.103, 9.143, 13.245], [6.461, 5.6, 6.31], [5.803, 7.386, 16.093], [6.073, 9.755, 6.981], [8.79, 10.084, 13.606], [9.519, 5.755, 8.875], [6.605, 8.215, 6.829], [3.15, 3.108, 7.346], [6.627, 10.364, 8.396], [1.504, 2.949, 9.275], [10.481, 7.232, 6.984], [4.683, 1.334, 25.827], [2.942, 7.82, 14.275], [1.181, 8.055, 27.216], [1.178, 9.309, 25.633], [6.469, 10.442, 23.96], [6.43, 5.47, 26.116], [7.771, 9.931, 17.155], [1.183, 6.583, 25.828], [6.429, 4.096, 27.586], [8.177, 9.311, 25.633], [9.93, 5.472, 26.116], [4.683, 2.803, 27.218], [4.694, 7.669, 21.937], [1.178, 3.799, 23.473], [9.912, 1.223, 22.333], [9.921, 2.679, 23.775], [8.18, 6.586, 25.826], [1.143, 5.183, 22.026], [2.989, 2.69, 23.621], [1.184, 4.058, 25.636], [6.434, 7.918, 23.746], [3.874, 2.263, 20.829], [2.944, 6.485, 22.338], [1.19, 9.063, 23.485], [2.827, 1.191, 22.265], [2.932, 1.656, 27.644], [2.93, 4.097, 27.594], [4.726, 6.489, 13.629], [8.176, 3.786, 23.476], [9.926, 1.657, 27.643], [2.933, 6.907, 27.644], [6.431, 5.219, 23.949], [0.77, 5.738, 18.969], [6.438, 6.477, 22.319], [9.939, 5.2, 23.992], [6.43, 9.347, 27.592], [8.181, 1.339, 25.818], [4.681, 6.586, 25.825], [2.898, 10.442, 23.974], [9.928, 0.221, 26.117], [4.696, 3.857, 23.481], [6.429, 6.905, 27.643], [9.931, 6.907, 27.642], [4.687, 9.31, 25.631], [4.678, 4.058, 25.635], [2.93, 0.221, 26.116], [2.935, 7.93, 23.754], [8.214, 10.394, 22.017], [1.18, 1.334, 25.833], [4.673, 9.072, 23.488], [4.682, 8.055, 27.216], [9.95, 10.457, 23.952], [2.931, 9.348, 27.585], [8.181, 2.805, 27.212], [6.521, 1.138, 22.306], [6.393, 2.669, 23.682], [8.181, 4.063, 25.63], [6.435, 1.654, 27.641], [8.18, 8.056, 27.217], [9.929, 4.099, 27.588], [6.433, 0.218, 26.116], [2.929, 5.213, 23.958], [1.106, 2.393, 21.946], [9.936, 6.471, 22.418], [8.192, 9.03, 23.494], [8.206, 7.618, 21.951], [1.181, 2.807, 27.22], [2.806, 6.192, 19.972], [2.932, 5.469, 26.121], [9.926, 9.348, 27.588], [9.937, 7.922, 23.818], [4.356, 10.112, 15.904], [4.946, 3.352, 18.154], [4.376, 10.347, 18.937], [0.396, 8.586, 17.503], [6.032, 4.045, 15.439], [5.065, 7.289, 16.981], [8.202, 2.368, 21.949], [4.678, 5.221, 22.029], [7.584, 5.165, 19.028], [4.664, 0.018, 22.088], [8.078, 7.751, 17.882], [8.439, 4.668, 18.436], [6.316, 0.551, 19.988], [3.84, 7.158, 13.955], [4.412, 4.021, 12.717], [0.294, 3.872, 16.521], [1.786, 5.95, 19.466], [2.51, 0.933, 16.381], [1.155, 7.632, 21.957], [1.49, 8.653, 17.248], [7.933, 8.84, 17.509], [5.324, 0.211, 19.474], [8.218, 5.173, 22.031], [2.111, 5.16, 15.877], [3.955, 3.909, 17.948], [7.702, 4.402, 13.871], [5.95, 2.801, 18.345], [3.413, 2.772, 10.875], [8.34, 7.508, 13.646], [6.864, 4.22, 14.646], [1.2, 4.511, 16.191], [4.972, 2.532, 21.759], [1.188, 10.424, 21.974], [3.433, 0.271, 16.131], [4.345, 7.187, 17.883], [6.71, 5.67, 19.614], [0.431, 1.963, 19.376]]}, "structure_after_r2SCAN": {"cell_angstrom": [10.5, 10.5, 33.0], "elements": "O O O O O O O O O O Si O O Si O Si O Si Si Si O O Si O Si Si O O O O O O O O O Si Si Si Si O O O O Si Si Si Si O O O O O O Si O Si Si Si O Si Si O O O Si O O O O O O O O O Hf O O Hf O O O O Hf Hf O Hf Hf O O O O O O O Hf Hf Hf O O O Hf O O O O Hf O O O O O Hf Hf O O O O Hf O O O Hf Hf O O Hf Hf O O O Hf O Hf O O Hf Hf O Hf O Hf O O O C O O O C O O C O O O O C O O C O O C C C O O O O O O O C C O O C O O C", "tags": "111111010110011001101100110001111110100000001100101011010100010101000000212212122222111121121111122112211112221212222211212122112222211111212211111111111111111111111111111111111111", "positions_angstrom": [[1.952, 4.792, 11.995], [10.538, 1.138, 20.367], [10.127, 10.388, 11.294], [1.747, 0.448, 9.81], [10.014, 4.32, 11.222], [0.431, 3.316, 13.648], [4.453, 9.65, 7.118], [0.679, 0.52, 13.698], [8.537, 1.467, 6.669], [9.164, 6.727, 11.271], [3.427, 4.372, 11.502], [7.376, 3.233, 5.356], [0.946, 4.693, 7.358], [4.314, 2.634, 13.546], [5.557, 10.456, 10.819], [6.876, 3.673, 9.279], [5.668, 2.308, 6.881], [6.044, 9.115, 11.568], [2.079, 1.965, 10.377], [7.638, 4.477, 6.397], [7.576, 4.692, 10.322], [6.944, 2.116, 9.805], [7.037, 1.801, 6.141], [3.736, 7.984, 9.177], [1.272, 1.969, 13.302], [0.171, 10.367, 9.79], [4.227, 7.091, 6.77], [0.634, 2.072, 6.949], [2.06, 8.692, 7.251], [0.126, 8.431, 12.862], [5.557, 1.87, 13.934], [3.988, 5.584, 10.576], [7.665, 8.997, 11.484], [1.204, 2.01, 11.703], [10.445, 5.848, 13.36], [10.15, 5.696, 7.382], [9.644, 7.121, 12.78], [1.544, 3.213, 7.687], [5.978, 0.838, 9.528], [6.539, 0.26, 5.764], [0.088, 8.867, 9.083], [5.784, 6.479, 8.746], [7.687, 3.846, 7.895], [4.573, 2.698, 8.007], [7.701, 8.982, 13.157], [4.701, 6.892, 9.91], [0.469, 8.68, 7.501], [9.09, 5.178, 6.256], [5.337, 7.748, 11.113], [5.279, 3.87, 8.922], [1.709, 2.203, 19.157], [10.352, 9.984, 6.726], [2.808, 2.13, 13.814], [10.207, 10.011, 12.866], [9.738, 0.863, 8.856], [0.444, 4.536, 12.55], [5.798, 6.813, 7.139], [9.072, 5.371, 10.398], [4.536, 1.378, 8.963], [9.944, 0.983, 7.256], [3.575, 8.362, 7.588], [6.077, 9.195, 13.235], [6.461, 5.6, 6.31], [7.122, 7.263, 16.343], [6.073, 9.755, 6.981], [8.749, 10.135, 13.588], [9.519, 5.755, 8.875], [6.605, 8.215, 6.829], [3.15, 3.108, 7.346], [6.627, 10.364, 8.396], [1.504, 2.949, 9.275], [10.481, 7.232, 6.984], [5.298, 1.202, 26.301], [2.753, 8.598, 14.907], [1.795, 7.923, 27.691], [1.793, 9.177, 26.108], [7.073, 10.325, 24.432], [7.044, 5.338, 26.59], [8.707, 9.971, 18.247], [1.798, 6.451, 26.303], [7.044, 3.964, 28.061], [8.792, 9.179, 26.108], [10.545, 5.34, 26.59], [5.297, 2.671, 27.692], [5.298, 7.574, 22.423], [1.787, 3.69, 23.935], [10.519, 1.119, 22.83], [10.54, 2.56, 24.26], [8.795, 6.454, 26.3], [1.77, 5.077, 22.48], [3.588, 2.578, 24.081], [1.798, 3.926, 26.111], [7.04, 7.816, 24.238], [4.488, 2.17, 21.285], [3.552, 6.381, 22.836], [1.8, 8.946, 23.958], [3.44, 1.082, 22.737], [3.547, 1.524, 28.118], [3.545, 3.965, 28.069], [4.105, 6.867, 14.156], [8.788, 3.679, 23.955], [10.54, 1.525, 28.118], [3.547, 6.775, 28.118], [7.048, 5.093, 24.421], [1.472, 5.897, 19.263], [7.031, 6.384, 22.826], [10.552, 5.079, 24.446], [7.044, 9.215, 28.066], [8.796, 1.207, 26.292], [5.295, 6.454, 26.299], [3.524, 10.329, 24.426], [10.543, 0.089, 26.591], [5.298, 3.747, 23.972], [7.044, 6.773, 28.117], [10.545, 6.775, 28.116], [5.301, 9.178, 26.106], [5.292, 3.926, 26.11], [3.545, 0.089, 26.59], [3.543, 7.815, 24.236], [8.804, 10.29, 22.487], [1.794, 1.202, 26.308], [5.285, 8.973, 23.954], [5.297, 7.923, 27.69], [10.559, 10.33, 24.42], [3.545, 9.216, 28.059], [8.795, 2.673, 27.687], [7.124, 1.049, 22.801], [7.002, 2.557, 24.172], [8.795, 3.931, 26.105], [7.05, 1.522, 28.115], [8.794, 7.924, 27.692], [10.544, 3.967, 28.062], [7.047, 0.086, 26.59], [3.528, 5.091, 24.433], [1.707, 2.284, 22.397], [10.545, 6.365, 22.887], [8.8, 8.921, 23.968], [8.811, 7.513, 22.435], [1.795, 2.675, 27.695], [3.464, 6.219, 20.408], [3.546, 5.337, 26.595], [10.54, 9.216, 28.063], [10.55, 7.803, 24.286], [5.638, 10.048, 16.248], [4.949, 3.681, 18.556], [5.042, 10.644, 19.257], [1.371, 9.286, 18.284], [6.089, 4.436, 15.584], [6.259, 7.168, 17.118], [8.816, 2.27, 22.439], [5.27, 5.118, 22.523], [8.055, 5.218, 20.003], [5.294, -0.087, 22.529], [9.082, 7.79, 18.953], [8.896, 4.619, 19.505], [6.913, 0.867, 20.426], [3.43, 7.731, 14.535], [4.348, 4.078, 12.826], [0.285, 3.958, 16.84], [2.454, 6.042, 19.851], [4.113, 1.272, 16.546], [1.767, 7.534, 22.426], [2.445, 9.167, 17.956], [8.899, 8.884, 18.606], [5.925, 0.537, 19.89], [8.825, 5.06, 22.494], [2.025, 5.186, 15.915], [3.883, 4.104, 18.385], [7.717, 4.442, 13.927], [6.026, 3.27, 18.699], [3.415, 2.835, 10.854], [8.31, 7.546, 13.62], [6.904, 4.431, 14.754], [1.154, 4.574, 16.381], [5.558, 2.444, 22.243], [1.807, 10.315, 22.446], [4.88, 0.416, 16.382], [5.406, 7.071, 17.899], [7.167, 5.849, 20.429], [0.884, 1.69, 19.774]]}, "run_times": ["melt and quench of 2 cells with the learned potential PET-MAD, 64 runs (180 atoms): 2,877 to 6,051 s each on 4 vCPUs (AMD EPYC, Intel Xeon).", "r²SCAN relaxation, 117 runs (180 atoms): 285 to 1,718 s each on 16 vCPUs (AMD EPYC, Intel Xeon).", "HSE06 single point, 3 runs (180 atoms): 545 to 676 s each on 16 vCPUs (AMD EPYC).", "r²SCAN relaxation, 4 runs (180 atoms): 902 to 1,943 s each on 16 vCPUs (AMD EPYC, Intel Xeon)."]}